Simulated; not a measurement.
{"formula": "Cs2KAmBr6", "space_group": "Fm-3m", "property": "refractive index and optical absorption", "method": {"name": "r²SCAN+rVV10 by independent particles, moved to HSE06's gap, without excitons, local fields, phonons or spin–orbit coupling", "program": "dft", "known_error": "We have no test on magnets, and in our tests on 54 other crystals with direct gaps over 1.2 eV, it missed the refractive index measured below the gap by 3% on average."}, "notes": ["Spin–orbit coupling, which is left out, splits a partly filled f shell, and may change the gap and this spectrum markedly.", "The onsets share the error of HSE06's gap. We have no test on such magnets, and in our tests on four magnetic dioxides of actinides HSE06 missed the measured gap by 0.3 eV on average.", "The remaining notes are on the crystal's structure and ground state.", "Nearly all the compounds of Am from which the hull is built are copies of like elements' compounds, so a missing competing phase is likelier than usual.", "A partly filled 5f shell has several states in r²SCAN, and a calculation can end in one that is up to 0.1 eV per atom above the lowest, with another gap and another ranking of the magnetic orders. In our tests against measurement, r²SCAN bound trivalent americium too weakly, by about 0.8 eV for each Am atom, and tetravalent by 0.4. So it can make americium divalent where it really isn't.", "The ground state's moments on americium are the spins alone, without the orbital moments that spin–orbit coupling brings. In trivalent americium, the usual kind, the orbital moment cancels the spin, so americium may really have no moment.", "r²SCAN puts the filled 5f levels of americium too high and the empty ones too low, so the real gap may be much wider than r²SCAN's, as it was by 1.5 to 2 eV in our tests of three dioxides.", "With spin–orbit coupling a gap in r²SCAN+rVV10 is usually too narrow, so it needn't be nearer the real one than the gap without.", "r²SCAN+rVV10 can choose the wrong magnetic order, or give one to a crystal that really has none."], "caution": "Some of these results are doubtful; see the notes after them.", "values": {"refractive_index_at_long_wavelengths": 1.65, "electronic_permittivity": 2.74, "refractive_index_at_589_nm": 1.68, "abbe_number": 22, "onset_of_direct_absorption_at_1_per_μm_eV": 2.8, "onset_above_band_gap_eV": 0.13, "onset_of_direct_absorption_at_10_per_μm_eV": 5.45, "direct_absorption_at_589_nm_per_μm": 0, "efficiency_of_an_ideal_solar_cell_0.5_μm_thick_by_direct_absorption_percent": 2.6}, "structure": {"cell": {"a": 11.766}, "sites": [["Cs", "8c", 0.25, 0.25, 0.25], ["K", "4a", 0, 0, 0], ["Am", "4b", 0.5, 0.5, 0.5], ["Br", "24e", 0.2593, 0, 0]], "relaxed_in": "r²SCAN+rVV10", "starting_structure": "a guess, made by putting other elements into another crystal's structure, with its cell estimated from like compounds, by learned potentials and a fit to DFT's volumes"}, "ground_state": {"method": "r²SCAN+rVV10", "program": "dft", "energy_above_hull_meV_per_atom": 39, "magnetic_order": "ferromagnetic", "kind_of_order_is_decided_in_this_method": false}, "notes_on_the_results": {"notes": ["Every transition is moved up by 2.15 eV, which makes the least direct gap 2.79 eV, as in HSE06. The band gap in HSE06 is 2.66 eV, and without phonons nothing is absorbed between the two.", "The transition across r²SCAN+rVV10's least direct gap, at L, is forbidden or nearly so: its Kane energy 2|p|²/m is under 0.01 eV. No transition at that point up to 3.0 eV higher has a mean Kane energy of 1 eV.", "Up to 10 eV, the mean ε₂, smoothed by 0.1 eV, has peaks of 0.26 at 4.1 eV, 0.39 at 5.5 eV, 1.0 at 7.0 eV and 4.1 at 9.5 eV.", "Sunlight (AM1.5G) offers 4.4 mA/cm² above the band gap of 2.66 eV, of which a film 500 nm thick on a mirror, with no reflection at its front, absorbs 1.2 by direct transitions. With only the radiative loss of a perfect absorber with that gap, a film's efficiency would be 2.6%. That is as uncertain as the absorption near the edge.", "The shift exceeds the gap that it corrects, so the strength of the absorption near the edge is uncertain. Where that absorption is strong, the index is uncertain too, even at long wavelengths. In a magnet one shift for all transitions is crude, and those within an ion's own shell, which colour many such crystals, are missing. Its magnetic order, with its orbitals, has less symmetry than the given structure, and so adds to any difference between polarisations. Domains, or warmth, would average that part out. With Am, spin–orbit coupling could lower the edge by anything from almost nothing to about 1.2 eV, and no value from this spectrum is corrected for that. If p, d or f levels of Am form a band edge, spin–orbit coupling mixes them, which can brighten a weak or forbidden transition, though not one that parity forbids. r²SCAN+rVV10 misplaces the f levels of Am, so the transitions from or to them are unreliable.", "The order of its spins splits polarisations that the given structure makes alike, so the spread of the onsets is unsure, and the birefringence may owe something to that order.", "The remaining notes are on the crystal's structure and ground state.", "The magnetic order is undecided, since the lowest states are too close to rank with confidence. The spins lie 8.3 Å or more apart and hardly couple, so they would be paramagnetic at all but the lowest temperatures.", "A distortion to a lower symmetry strains the crystal by up to 1.5%, which is averaged out in the structure that is given."]}, "run_times": {"this_property": ["HSE06 single point with band energies, 2 runs (10 atoms, 16 k-points, bands at 2 k-points, spin-polarised): 62 s to 1.7 min each on 16 vCPUs (Intel Xeon).", "PBEsol+U single point, 2 runs (10 atoms, 9 k-points, spin-polarised): 22 to 25 s each on 4 vCPUs (Intel Xeon).", "PBEsol+U search for the lowest filling of the orbitals (10 atoms, 9 k-points, spin-polarised, light settings): 80 s on 4 vCPUs (Intel Xeon).", "r²SCAN+rVV10 single point with independent-particle optics, 2 runs (10 atoms, 98 k-points, spin-polarised): 41 s (1 k-point for the optics, 31 empty bands) and 93 s (80 empty bands, k·p interpolation between the k-points) on 16 vCPUs.", "Together these used 88 vCPU-minutes."]}}